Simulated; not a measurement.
{"title": "CH₃* + H* → CH₄(g), at facing atoms of two dimer rows (Ge–CH₃ and Ge–H) on Ge(001)-2×1", "sort": "recombinative desorption", "process": "epitaxy on Ge from the vapour, or its doping, pretreatment or contamination", "equation": "CH₃* + H* → CH₄(g)", "surface": "Ge(001)-2×1: rows of dimers, eight to a cell. It is clean but for the reacting site. The site is facing atoms of two dimer rows (Ge and Ge), of which the first bears CH₃ and the second H. In the equation, * marks a group on the surface.", "series": [{"series": "recombinative desorption, as the reaction changes (crystal: Ge; face: (001)-2×1; cover of the other sites: none; site: facing atoms of two dimer rows)", "what_changes": "the reaction", "here": "CH₃* + H* → CH₄(g), at facing atoms of two dimer rows (Ge–CH₃ and Ge–H)"}, {"series": "recombinative desorption, as the crystal changes (reaction: CH₃* + H* → CH₄(g); face: (001)-2×1; cover of the other sites: none; site: facing atoms of two dimer rows)", "what_changes": "the crystal", "here": "Ge, at facing atoms of two dimer rows (Ge–CH₃ and Ge–H)"}, {"series": "recombinative desorption, as the site changes (reaction: CH₃* + H* → CH₄(g); crystal: Ge; face: (001)-2×1; cover of the other sites: none)", "what_changes": "the site", "here": "at facing atoms of two dimer rows (Ge–CH₃ and Ge–H)"}, {"series": "recombinative desorption, as the cover of the other sites changes (reaction: CH₃* + H* → CH₄(g); crystal: Ge; face: (001)-2×1; at facing atoms of two dimer rows (Ge–CH₃ and Ge–H))", "what_changes": "the cover of the other sites", "here": "none"}, {"series": "recombinative desorption, as the site's atoms change (reaction: CH₃* + H* → CH₄(g); crystal: Ge; face: (001)-2×1; cover of the other sites: none; site: facing atoms of two dimer rows)", "what_changes": "the site's atoms", "here": "at facing atoms of two dimer rows (Ge–CH₃ and Ge–H)"}], "method": {"slab": "The slab has 7 atomic layers, and was built at the bulk's r²SCAN+rVV10 lattice constants. Its lowest two layers are held, as is the underside's ending of H. The top's reconstruction and cover were chosen, and weren't tested against others. For this record DFT relaxed all but the 64 held atoms of the slab's 149 (Ge₁₁₂CH₃₆), in a periodic cell of 16.00 by 16.00 Å at 90° (2.56 nm²) that is 25 Å high.", "dft": "Plane-wave PAW DFT in our DFT code, with a cutoff of 510 eV (around which the plane waves fade out), the single k-point (0.25, 0.25), Gaussian smearing of 0.02 eV and a dipole correction. Each gas is one molecule in a box, at the same cutoff. Structures were converged on r²SCAN+rVV10's own forces, to 0.03 eV/Å unless a doubt says otherwise, by our optimiser, in which a learned potential only chooses the next point. Each energy is then a single point with a search for lower electronic states, magnetic ones included. The values in HSE06-D3(BJ), rev-vdW-DF2 and RPBE are such single points on r²SCAN+rVV10's structures, and not those methods' own minima or saddles. RPBE has no dispersion term, so can put a state that dispersion binds, as it does a large adsorbed molecule, far too high.", "search": "Paths were searched with the potential PET-MAD (PET-MAD-S 1.6, learned from r²SCAN without spin), with D3(BJ) added. From 1 choice of reacting atoms it relaxed 98 poses with the bonds half made, tried to climb from 4 of them to saddles, and drove the bonds from 10 other starts, and found 14 paths, repeats included. 2 of the lowest paths were then tried in DFT. The record gives one that runs downhill from the gas if there is one, and otherwise the lowest, preferring those without side reactions. Each saddle has a negative curvature in DFT, and was followed down on both sides. A lower path, or another reaction altogether, may exist.", "zero_point_terms": "They are harmonic, from the vibrations of 13 atoms at and around the reacting bonds, with all the others held. Each is for r²SCAN+rVV10's own states, and needn't suit a method whose value is between others."}, "known_errors": ["This sort of step missed our check against measurements. Against 6 measured barriers to the desorption of H₂ from Si, Ge and diamond, and of HCl and HBr from Ge, with zero-point terms added and the lowest of our mechanisms for each, r²SCAN+rVV10 was off by 0.33 eV on average (15% of their mean size), and too high in 4. On the same structures the error was 0.34 eV (15%) in HSE06-D3(BJ), 0.43 eV (19%) in rev-vdW-DF2, 0.49 eV (21%) in RPBE. Of 8 differences over 0.3 eV between those cases, r²SCAN+rVV10 had the right sign in 8, and was off by 0.63 eV (39%) on average. Most of the references rest on desorption peaks with an assumed prefactor, and are uncertain by about 15%. The largest misses, on diamond, are each for one mechanism. ", "In 94 random steps of this kind, a second search with two to four times the tries found a path more than 0.1 eV lower, or one with no barrier, in 6, where barriers averaged 1.0 eV. Six slower ones hadn't ended, and neither search can find a mechanism that wasn't among its routes.", "On our structures, mostly of non-metals, VASP's single points repeated 133 of r²SCAN+rVV10's barriers to 0.008 eV on average (1% of their mean size), and 159 reaction energies to 0.012 eV (1%). A finer k-mesh moved such values by under 0.01 eV on average (under 1%), and by 0.17 eV at most.", "Energies are electronic ones, extrapolated to no smearing, with no zero-point, thermal or entropy terms and no spin–orbit coupling. They hold for this slab and coverage, and the slab's size wasn't varied for this case."], "reacting_bonds": {"site_and_mechanism": "the two groups join and leave", "bonds_to_form": ["C146–H145"], "bonds_to_break": ["Ge11–C146", "Ge10–H145"]}, "outcome": "One saddle was found on the path.", "values": [{"quantity": "barrier", "definition": "The energy of the saddle less that of the surface before the step.", "eV": {"r²SCAN+rVV10": 1.98, "HSE06-D3(BJ)": 2.07, "rev-vdW-DF2": 1.72, "RPBE": 1.91}, "agreement": "The slab's 3 methods with dispersion span 0.35 eV, or 18% of r²SCAN+rVV10's value.", "zero_point_term_to_add_eV": {"r²SCAN+rVV10": -0.06}}, {"quantity": "reverse barrier", "definition": "The energy of the saddle less that of the path's end.", "eV": {"r²SCAN+rVV10": 1.62, "HSE06-D3(BJ)": 1.85, "rev-vdW-DF2": 1.66, "RPBE": 1.95}, "agreement": "The slab's 3 methods with dispersion span 0.23 eV, or 14% of r²SCAN+rVV10's value.", "zero_point_term_to_add_eV": {"r²SCAN+rVV10": -0.11}}, {"quantity": "reaction energy", "definition": "The energy of the products apart less that of the surface before the step. It's negative where the step releases energy. The surface after is the lowest of 3 relaxed forms.", "eV": {"r²SCAN+rVV10": 0.52, "HSE06-D3(BJ)": 0.44, "rev-vdW-DF2": 0.2, "RPBE": -0.13}, "agreement": "The slab's 3 methods with dispersion agree on the sign, and span 0.32 eV, or 62% of r²SCAN+rVV10's value. RPBE, without dispersion, has the opposite sign to r²SCAN+rVV10.", "zero_point_term_to_add_eV": {"r²SCAN+rVV10": 0.02}}, {"quantity": "reaction energy before anything leaves", "definition": "The energy of the path's end less that of the surface before the step.", "eV": {"r²SCAN+rVV10": 0.36, "HSE06-D3(BJ)": 0.23, "rev-vdW-DF2": 0.05, "RPBE": -0.03}, "agreement": "The slab's 3 methods with dispersion agree on the sign, and span 0.31 eV, or 86% of r²SCAN+rVV10's value.", "zero_point_term_to_add_eV": {"r²SCAN+rVV10": 0.04}}, {"quantity": "desorption energy of what leaves", "definition": "The energy of the products apart less that of the path's end. It includes the surface's relaxation afterwards, and no barrier to it was searched for.", "eV": {"r²SCAN+rVV10": 0.17, "HSE06-D3(BJ)": 0.22, "rev-vdW-DF2": 0.14, "RPBE": -0.1}, "agreement": "The slab's 3 methods with dispersion agree on the sign, and span 0.08 eV, or 47% of r²SCAN+rVV10's value. RPBE, without dispersion, has the opposite sign to r²SCAN+rVV10.", "zero_point_term_to_add_eV": {"r²SCAN+rVV10": -0.02}}], "rate_constants": {"about": "log₁₀ of rates in s⁻¹ over one saddle at one site, by harmonic transition-state theory. Each takes its method's energies, and r²SCAN+rVV10's quantum vibrations of the atoms that the zero-point terms cover, with those under 50 cm⁻¹ raised to that. The spread is that of the methods with dispersion. It isn't the whole error, since tunnelling, other paths, anharmonic motion and the other atoms' entropy are left out. None is given where a barrier is too low for the theory, or from a molecule that the method binds by under 3kT. They haven't been checked against measurements, and aren't rates of growth or etching.", "tables": [{"of": "From the surface before the step over the saddle.", "rates": [{"celsius": 300, "log10_per_second": {"r²SCAN+rVV10": -4.0, "HSE06-D3(BJ)": -4.9, "rev-vdW-DF2": -1.7, "RPBE": -3.4}, "spread_in_decades": 3.2}, {"celsius": 400, "log10_per_second": {"r²SCAN+rVV10": -1.5, "HSE06-D3(BJ)": -2.2, "rev-vdW-DF2": 0.5, "RPBE": -1.0}, "spread_in_decades": 2.7}, {"celsius": 500, "log10_per_second": {"r²SCAN+rVV10": 0.4, "HSE06-D3(BJ)": -0.2, "rev-vdW-DF2": 2.1, "RPBE": 0.8}, "spread_in_decades": 2.3}]}, {"of": "Backwards from the path's end over the saddle. The molecule can desorb instead, so this doesn't rank gases by how readily they react.", "rates": [{"celsius": 300, "log10_per_second": {"r²SCAN+rVV10": null, "HSE06-D3(BJ)": -5.0, "rev-vdW-DF2": null, "RPBE": null}}, {"celsius": 400, "log10_per_second": {"r²SCAN+rVV10": null, "HSE06-D3(BJ)": -2.7, "rev-vdW-DF2": null, "RPBE": null}}]}]}, "states": {"about": "All of these are r²SCAN+rVV10's, unless a key names another method. An atom's number is its place in the cell, and a bonded neighbour is any atom within about 1.3 times the sum of the covalent radii, which at a saddle can be a mere contact. Energies count from the surface before the step, with any arriving gas far away. An imaginary wavenumber is from DFT's curvature along a direction that the optimiser's model gave, so its size is a lower limit. Stiff vibrations are the harmonic ones above 1300 cm⁻¹, of the atoms around the reacting bonds alone. Bader's charges are left out where their basins were doubtful, and on a slab with covalent bonds between like atoms, where their signs can mislead. Löwdin's are on another scale, and are too positive by the electrons that their orbitals miss, as their mean shows. A slab's gap and edges are those of the whole thin slab at its k-points, surface states and underside included, so they aren't the material's own. Those points omit Γ, so they can overstate even the slab's gap, and serve only to compare states. Where a molecule has no bound empty level, its LUMO is a state of its box. The dipole is the whole cell's, and is positive where its positive end is on top.", "in_order": [{"state": "the surface before the step", "is": "a minimum", "energy_eV": 0.0, "lengths_Å": {"C146–H145": 4.37, "Ge11–C146": 1.96, "Ge10–H145": 1.55}, "stiff_vibrations_per_cm": [1447, 1451, 2006, 3032, 3132, 3133], "bonded_neighbours_Å": {"Ge10": "H145 1.55, Ge26 2.46, Ge22 2.46, Ge9 2.59", "Ge11": "C146 1.96, Ge23 2.46, Ge27 2.46, Ge12 2.51", "H145": "Ge10 1.55", "C146": "H149 1.09, H148 1.09, H147 1.09, Ge11 1.96"}, "loewdin_charges_e": {"Ge10": 0.06, "Ge11": 0.32, "H145": -0.04, "C146": -0.67, "mean of all atoms": 0.03}, "gap_eV": {"r²SCAN+rVV10": 0.49, "HSE06-D3(BJ)": 0.81}, "band_edges_from_the_vacuum_eV": {"r²SCAN+rVV10": {"highest_filled": -4.98, "lowest_empty": -4.48}, "HSE06-D3(BJ)": {"highest_filled": -5.07, "lowest_empty": -4.26}}, "dipole_e_Å": 0.01}, {"state": "the path's start", "is": "a minimum", "energy_eV": 0.0, "lengths_Å": {"C146–H145": 4.35, "Ge11–C146": 1.96, "Ge10–H145": 1.55}}, {"state": "the saddle", "is": "a saddle", "energy_eV": 1.98, "lengths_Å": {"C146–H145": 1.63, "Ge11–C146": 2.5, "Ge10–H145": 1.71}, "angles_deg": {"Ge11–C146–H145": 161, "Ge10–H145–C146": 136}, "imaginary_wavenumber_per_cm": 1007, "stiff_vibrations_per_cm": [1311, 1356, 1375, 3091, 3281, 3293], "bonded_neighbours_Å": {"Ge10": "H145 1.71, Ge26 2.46, Ge22 2.46, Ge9 2.65", "Ge11": "Ge27 2.48, Ge23 2.48, Ge12 2.58", "H145": "Ge10 1.71", "C146": "H149 1.08, H148 1.08, H147 1.08"}, "loewdin_charges_e": {"Ge10": 0.09, "Ge11": 0.01, "H145": 0.02, "C146": -0.48, "mean of all atoms": 0.03}, "gap_eV": {"r²SCAN+rVV10": 0.6, "HSE06-D3(BJ)": 0.93}, "dipole_e_Å": 0.08}, {"state": "the path's end", "is": "a minimum", "energy_eV": 0.36, "lengths_Å": {"C146–H145": 1.09, "Ge11–C146": 4.23, "Ge10–H145": 2.73}, "stiff_vibrations_per_cm": [1315, 1333, 1544, 1548, 3017, 3095, 3130, 3154], "bonded_neighbours_Å": {"Ge10": "Ge26 2.44, Ge22 2.44, Ge9 2.54", "Ge11": "Ge12 2.53, Ge27 2.53, Ge23 2.53", "H145": "C146 1.09", "C146": "H147 1.09, H148 1.09, H149 1.09, H145 1.09"}, "loewdin_charges_e": {"Ge10": 0.21, "Ge11": -0.1, "H145": 0.19, "C146": -0.63, "mean of all atoms": 0.03}, "gap_eV": {"r²SCAN+rVV10": 0.73, "HSE06-D3(BJ)": 1.08}, "dipole_e_Å": -0.02}, {"state": "the surface after the step", "is": "a minimum", "bonded_neighbours_Å": {"Ge10": "Ge22 2.44, Ge26 2.44, Ge9 2.53", "Ge11": "Ge23 2.53, Ge27 2.53, Ge12 2.53"}, "loewdin_charges_e": {"Ge10": 0.2, "Ge11": -0.09, "mean of all atoms": 0.03}, "gap_eV": {"r²SCAN+rVV10": 0.72, "HSE06-D3(BJ)": 1.07}, "band_edges_from_the_vacuum_eV": {"r²SCAN+rVV10": {"highest_filled": -5.14, "lowest_empty": -4.41}, "HSE06-D3(BJ)": {"highest_filled": -5.23, "lowest_empty": -4.15}}, "dipole_e_Å": -0.1}, {"state": "the leaving gas", "is": "a molecule of CH₄", "lengths_Å": {"C146–H145": 1.09}, "bonded_neighbours_Å": {"H145": "C146 1.09", "C146": "H149 1.09, H148 1.09, H147 1.09, H145 1.09"}, "loewdin_charges_e": {"H145": 0.21, "C146": -0.65, "mean of all atoms": 0.04}, "homo_lumo_gap_eV": {"r²SCAN+rVV10": 9.74, "HSE06-D3(BJ)": 10.18}}]}, "structures": {"about": "Positions in Å of the reacting groups and the atoms that hold them, with the vacuum along +z. The slab is periodic in its plane, so two bonded atoms may be printed a cell apart. The minima and saddles are r²SCAN+rVV10's.", "the path's start": "Ge9 0.66 8.00 15.81; Ge10 3.21 8.00 15.35; Ge11 8.75 8.00 15.31; Ge12 11.23 8.00 14.91; Ge22 3.86 5.95 14.16; Ge23 8.04 6.01 14.06; Ge26 3.85 10.05 14.16; Ge27 8.04 9.98 14.06; H145 3.91 8.00 16.73; C146 8.24 8.00 17.21; H147 8.63 7.11 17.69; H148 8.63 8.89 17.69; H149 7.15 8.00 17.27", "the saddle": "Ge9 0.72 8.00 15.87; Ge10 3.30 8.00 15.28; Ge11 8.51 8.00 15.50; Ge12 11.03 8.00 14.99; Ge22 3.89 5.93 14.09; Ge23 8.07 6.05 14.02; Ge26 3.89 10.08 14.09; Ge27 8.07 9.94 14.02; H145 4.55 8.00 16.43; C146 6.18 8.00 16.39; H147 6.24 7.07 16.93; H148 6.24 8.94 16.92; H149 6.06 8.00 15.32", "the path's end": "Ge9 0.62 8.00 15.75; Ge10 3.02 8.00 14.91; Ge11 8.63 8.00 15.74; Ge12 11.02 8.00 14.91; Ge22 3.91 5.87 14.11; Ge23 8.09 6.13 14.13; Ge26 3.91 10.13 14.11; Ge27 8.09 9.87 14.13; H145 3.78 8.01 17.53; C146 4.87 8.01 17.67; H147 5.14 7.12 18.23; H148 5.15 8.90 18.21; H149 5.38 7.99 16.70"}, "run_times": ["relaxations with the learned potential PET-MAD and D3(BJ) (149 atoms): 56 s on 8 vCPUs (AMD EPYC).", "r²SCAN+rVV10 relaxation in our DFT code, with the learned potential PET-MAD choosing the steps, 9 runs (144 to 151 atoms): 106 to 674 s each on 16 vCPUs (AMD EPYC, Intel Xeon).", "r²SCAN+rVV10 single point in our DFT code, with a search for lower electronic states, 11 runs (144 to 149 atoms): 188 to 1,254 s each on 16 vCPUs (AMD EPYC, AMD EPYC 9755, Intel Xeon, Intel Xeon 6975P-C).", "search for the step's paths with the learned potential PET-MAD and D3(BJ) (149 atoms): 808 s on 16 vCPUs (Intel Xeon).", "r²SCAN+rVV10 search for saddles and their ends in our DFT code, with the learned potential PET-MAD choosing the steps (149 atoms): 3,117 s on 16 vCPUs (AMD EPYC).", "r²SCAN+rVV10 relaxation of a molecule in our DFT code, with the learned potential PET-MAD choosing the steps (5 atoms): 18 s on 8 vCPUs (AMD EPYC).", "r²SCAN+rVV10 single point of a molecule in our DFT code, with a search for lower electronic states (5 atoms): 23 s on 8 vCPUs (AMD EPYC 9755).", "rev-vdW-DF2 single point of a molecule in our DFT code, with a search for lower electronic states (5 atoms): 14 s on 8 vCPUs (AMD EPYC 9755).", "RPBE single point of a molecule in our DFT code, with a search for lower electronic states (5 atoms): 8 s on 8 vCPUs (AMD EPYC 9755).", "HSE06-D3(BJ) single point of a molecule in our DFT code, with a search for lower electronic states (5 atoms): 12 s on 8 vCPUs (AMD EPYC 9755).", "rev-vdW-DF2 single point in our DFT code, with a search for lower electronic states (149 atoms): 553 s on 16 vCPUs (Intel Xeon).", "RPBE single point in our DFT code, with a search for lower electronic states (149 atoms): 155 s on 16 vCPUs (AMD EPYC).", "a run of our DFT code that needed more memory, 2 runs (144 to 149 atoms): 515 to 1,175 s each on 16 vCPUs (AMD EPYC, Intel Xeon).", "HSE06-D3(BJ) single point in our DFT code, with a search for lower electronic states (149 atoms): 1,578 s on 32 vCPUs (Intel Xeon).", "rev-vdW-DF2 single points on 3 structures in our DFT code, with a search for lower electronic states (149 atoms): 549 s on 16 vCPUs (AMD EPYC).", "RPBE single points on 3 structures in our DFT code, with a search for lower electronic states (149 atoms): 516 s on 16 vCPUs (AMD EPYC).", "HSE06-D3(BJ) single points on 3 structures in our DFT code, with a search for lower electronic states (149 atoms): 124 s on one H100.", "r²SCAN+rVV10 force constants by finite differences in our DFT code, 4 runs (144 to 149 atoms): 1,340 to 4,272 s each on 16 vCPUs (AMD EPYC, Intel Xeon).", "r²SCAN+rVV10 force constants by finite differences in our DFT code (5 atoms): 90 s on 8 vCPUs (AMD EPYC 9755)."]}